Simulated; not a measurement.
{"formula": "Sc2Cu", "space_group": "Cmcm", "property": "Bader charges", "method": {"name": "r²SCAN, with Bader's analysis of the density", "program": "our DFT code", "known_error": "In our tests on over 100 crystals, our DFT code's and VASP's mean charges of an element differed by 0.01 e in the median, and by about 0.3 e at most, in perchlorates, where our DFT code's match a calculation with all the electrons."}, "notes": ["A Bader charge is not an oxidation state: in a salt it's usually smaller, and in an alloy it also counts how the atoms share the space.", "Our own script averages the atoms' charges, and gives any maximum of the density on a bond between two like atoms of a non-metal or metalloid to those atoms.", "Electrons between the atoms, as in an electride, count as an atom's unless the density has a maximum there."], "caution": "Some of these results are doubtful; see the notes after them.", "structure": {"cell": {"a": 3.288, "b": 14.916, "c": 4.752}, "sites": [["Sc", "4c", 0, 0.0785, 0.25], ["Sc", "4c", 0, 0.7816, 0.25], ["Cu", "4c", 0, 0.4277, 0.25]], "relaxed_in": "r²SCAN", "starting_structure": "a calculated one from the Alexandria database"}, "values": {"mean_charges_e": {"Sc": null, "Cu": -1.85}, "mean_basin_volumes_Å3": {"Sc": 14.9, "Cu": 26.0}, "electrons_outside_the_atoms_per_formula_unit": null}, "ground_state": {"method": "r²SCAN", "program": "our DFT code", "energy_above_hull_meV_per_atom": 68, "magnetic_order": "none"}, "notes_on_the_results": {"notes": ["The density has maxima away from the nuclei, whose 0.34 electrons per formula unit belong to no atom.", "Some are so faint that a small change of the density could remove them. Sc has +1.09 e with them and about +0.92 without, so its charge is not settled.", "The basins leave out 4% of the cell, where the density is under 0.001 electrons per bohr³ or belongs to no atom.", "The remaining notes are on the crystal's structure and ground state.", "The crystal lies 68 meV per atom above another structure of this formula, one built by analogy with a form of Sc₂Au, in space group Pnma."]}, "run_times": {"this_property": ["Our DFT code, r²SCAN single point with Bader charges (6 atoms, 864 k-points): 33 s on 4 vCPUs (Intel Xeon)."]}}